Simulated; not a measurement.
{"formula": "LaAu2In3", "space_group": "C2/m", "property": "plasma frequency and Fermi velocity", "method": {"name": "r²SCAN", "program": "The DFT code and BoltzTraP2 26.3.1", "known_error": "In our tests on 28 metals, its plasma frequencies missed the measured ones by 13% in the median and were mostly too high, most of all in the magnets Fe and FeSn, at 1.7 and 2.6 times the measured."}, "notes": ["BoltzTraP2 interpolated the bands from 1564 irreducible k-points. The sums over the Fermi surface are at 300 K, without spin–orbit coupling. The plasma frequency is Drude's, unscreened. All electrons are taken to have one mean free path λ, which isn't calculated. Correlations that make electrons heavier are left out."], "structure": {"cell": {"a": 17.308, "b": 4.516, "c": 8.645, "beta": 120.75}, "sites": [["La", "4i", 0.1304, 0, 0.1502], ["Au", "4i", 0.2064, 0, 0.7097], ["Au", "4i", 0.4952, 0, 0.1542], ["In", "4i", 0.0191, 0, 0.6754], ["In", "4i", 0.3243, 0, 0.1154], ["In", "4i", 0.3422, 0, 0.5189]], "relaxed_in": "r²SCAN", "starting_structure": "a calculated one from the Alexandria database"}, "values": {"plasma_frequency_eV": 3.26, "rms_fermi_velocity_1e5_m_per_s": 5.51, "resistivity_times_mean_free_path_1e-16_ohm_m2": 27.6, "lowest_plasma_frequency_eV": 2.35, "highest_plasma_frequency_eV": 4.11, "resistivity_times_mean_free_path_along_best_axis_1e-16_ohm_m2": 17.5, "resistivity_times_mean_free_path_along_worst_axis_1e-16_ohm_m2": 50.0}, "ground_state": {"method": "r²SCAN", "program": "dft", "energy_above_hull_meV_per_atom": 31, "magnetic_order": "none"}, "notes_on_the_results": {"notes": ["The plasma frequency is 4.11 eV along b, 3.08 at 11° from the normal to the bc plane and 2.35 at 11° from c, with a root mean square of 3.26. On their own k-mesh, these sums have 0.32 states per eV and atom at the Fermi level.", "The resistivity times λ is 17.5 × 10⁻¹⁶ Ω m² along b, 31.7 at 10° from the normal to the bc plane and 50.0 at 10° from c, with a harmonic mean of 27.6."]}, "run_times": {"this_property": ["r²SCAN single point with band energies, 8 runs (12 atoms, 200 k-points): from 10 s (bands at 72 k-points) to 46 s (bands at 782 k-points) on 16 vCPUs (AMD EPYC), summing to 4.0 min.", "BoltzTraP2, band interpolation and Boltzmann transport, 4 runs (12 atoms): from 5 s (7 bands, 72 irreducible k-points) to 14 s (8 bands, 1,564 irreducible k-points) on 4 vCPUs (AMD EPYC), summing to 31 s.", "Together these used 66 vCPU-minutes."]}}